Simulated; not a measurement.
{"formula": "Ca2PtIn", "space_group": "Amm2", "property": "electric field gradients and quadrupole couplings", "method": {"name": "r²SCAN", "program": "dft", "known_error": "These runs use's own PAW data, which differ from the ground state's."}, "notes": ["The gradients are for atoms at rest. Vzz is the tensor's principal value of largest size. A coupling is the size of eQVzz/h, for the isotope's tabulated quadrupole moment Q (Stone, IAEA, INDC(NDS)-0833, 2021). A site's number counts its element's sites in the structure's order.", "Spin–orbit coupling is left out, which can move the gradients at and beside Pt and In. In our tests it moved some heavy elements' by next to nothing, and Bi's in Bi₂Se₃ by over half.", "We haven't compared a gradient at Pt with measurement, so the known error doesn't cover it."], "caution": "Some of these results are doubtful; see the notes after them.", "values": {"sites": {"Ca1": {"Vzz_1e21_V_per_m2": -0.65, "asymmetry": 0.47, "isotope": "43Ca", "quadrupole_coupling_size_MHz": 0.641, "highest_NQR_line_MHz": 0.134}, "Ca2": {"Vzz_1e21_V_per_m2": -1.58, "asymmetry": 0.01, "isotope": "43Ca", "quadrupole_coupling_size_MHz": 1.56, "highest_NQR_line_MHz": 0.334}, "Pt": {"Vzz_1e21_V_per_m2": -17.3, "asymmetry": 0.94, "Vzz_axis": "along a"}, "In": {"Vzz_1e21_V_per_m2": 10.3, "asymmetry": 0.23, "isotope": "115In", "quadrupole_coupling_size_MHz": 193, "highest_NQR_line_MHz": 32.0}}}, "structure": {"cell": {"a": 4.46, "b": 4.295, "c": 11.178}, "sites": [["Ca", "2a", 0, 0, 0], ["Ca", "2b", 0.5, 0, 0.2922], ["Pt", "2a", 0, 0, 0.7211], ["In", "2b", 0.5, 0, 0.5848]], "relaxed_in": "r²SCAN", "starting_structure": "a calculated one from the Alexandria database"}, "ground_state": {"method": "r²SCAN", "program": "dft", "energy_above_hull_meV_per_atom": 104, "magnetic_order": "none"}, "notes_on_the_results": {"notes": ["By Löwdin's projections in the DFT code, Pt's d orbitals hold 9.21 electrons, and dxy + dx²−y² − (dxz + dyz)/2 − dz² is +0.08, with z along the axis of Vzz. These counts move charge from anions to cations, so they compare only between sites with like neighbours, and to about 0.03 electron. A positive imbalance makes Vzz more positive, but uneven p orbitals, which aren't counted, often outweigh it.", "The gradient at Pt is what is left of large parts that cancel.", "At Ca1, Ca2 and In, a coarser mesh of k-points may change the gradient by up to a quarter, or by 0.04 × 10²¹ V/m² where it is small.", "Where the asymmetry is near 1, Vzz's sign and axis say little."]}, "run_times": {"this_property": ["r²SCAN single point with electric field gradients (4 atoms, 9,438 k-points): 3.1 min on 4 vCPUs (Intel Xeon).", "r²SCAN single point with electric field gradients on a coarser k-mesh as a check (4 atoms, 3,900 k-points): 73 s on 4 vCPUs (Intel Xeon).", "r²SCAN single point (4 atoms, 1,944 k-points): 71 s on 4 vCPUs (Intel Xeon).", "Together these used 22 vCPU-minutes."]}}